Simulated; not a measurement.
{"formula": "LiTi2O4", "space_group": "Fd-3m", "property": "sound speeds, the Debye temperature, and rough estimates of the thermal conductivity", "method": {"name": "Christoffel's equation for sound, starting from the crystal as relaxed in rVV10", "program": "VASP 6.6.1", "run_in": "rVV10", "by_quantity": ["Debye temperature, longitudinal speed of sound, transverse speed of sound: rVV10, from the elastic constants"], "in_general": "The elastic constants, from strained cells in the ground state's own method, give the speeds and the Debye temperature. Cahill's model gives the conductivity of a glass, and Slack's formula a rough one for the crystal, with no scattering calculated and the anharmonicity guessed from Poisson's ratio. In our test on 51 measured crystals, with r²SCAN's elastic constants, Slack's was typically off by a factor of 2.6, either way. The ground state's own program gives the stresses. Our own scripts fit the elastic constants to them, and apply the published formulas."}, "structure": {"origin_choice": 2, "cell": {"a": 8.457}, "sites": [["Li", "8a", 0.125, 0.125, 0.125], ["Ti", "16d", 0.5, 0.5, 0.5], ["O", "32e", 0.2619, 0.2619, 0.2619]], "relaxed_in": "rVV10", "starting_structure": "a measured one from the Crystallography Open Database"}, "values": {"longitudinal_sound_speed_of_a_polycrystal_in_km/s": 7.78, "shear_sound_speed_of_a_polycrystal_in_km/s": 4.29, "Debye_mean_of_the_sound_speeds_in_km/s": 4.75, "highest_sound_speed_in_any_direction_in_km/s": 8.16, "lowest_sound_speed_in_any_direction_in_km/s": 3.65, "acoustic_impedance_of_a_polycrystal_in_MRayl": 28.5, "Debye_temperature_from_the_elastic_constants_in_K": 640, "least_lattice_thermal_conductivity_at_300_K_by_Cahill's_model_in_W/(m_K)": 1.41, "lattice_thermal_conductivity_at_300_K_by_Slack's_formula_in_W/(m_K)": null}, "notes_on_the_results": {"notes": ["Sound, from the elastic constants by VASP's rVV10: in a polycrystal 7.78 km/s lengthwise and 4.29 in shear, from a bulk modulus of 132 GPa, a shear modulus of 67.3 GPa and a density of 3.66 g/cm³. Its acoustic impedance is 28.5 MRayl.", "The three waves' speeds in km/s are 7.34, 4.78 and 4.78 along a. Over all directions they range from 3.65 to 8.16.", "Debye temperature: 640 K, from a mean speed of 4.75 km/s, which is over the single crystal's directions and weights the slowest waves most.", "Cahill's model gives 1.41 W/(m K) at 300 K for the conductivity that its lattice would have as a glass, which is roughly the least that it could have.", "In rVV10 it is a metal, whose electrons carry and scatter heat, so Slack's estimate is left out."]}, "run_times": {"this_calculation": ["The learned potential PET-OMat, finite-difference Hessian to precondition DFT's relaxation, 2 runs (14 atoms): 9 s each on 4 vCPUs (AMD EPYC).", "VASP, rVV10 relaxation in a fixed cell for the elastic constants, 2 runs (14 atoms, 10×10×10 k-mesh): 10 min (3 steps) and 18 min (4 steps) on 16 vCPUs (AMD EPYC).", "Together these used 7.6 vCPU-hours."]}}